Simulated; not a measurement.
{"property": "formation energy and charge levels of a defect in a 2D semiconductor or insulator", "host": "monolayer phosphorene (black phosphorus)", "formula": "P", "defect": "Co on a site of P", "symbol": "Co_P", "series": ["Atoms on a site of P, in monolayer phosphorene, with what is put in changing", "Monolayers with Co on the site of an atom, with the host changing"], "method": "Plane-wave PAW DFT in our DFT code, on a free-standing monolayer that repeats only in its plane, with no symmetry and no vibrations. r²SCAN+rVV10 made 108 rough relaxations in a cell of 48 sites at one k-point, from different sites, remade bonds, random moves and net spins, and from the lowest neutral shapes among 120 relaxations in a learned potential. The search had no starts from the learned potential PET-MAD. In 3,051 other cases its starts gave a neutral form over 0.1 eV (4% of a typical gap) below the other first starts' in 1.0%, and such a form of another defect in 2.4%. That test covered only neutral states. r²SCAN+rVV10 relaxed the lowest few at each charge in the main cell of 144 sites at Γ, and HSE06, which has no dispersion here, relaxed the lowest few of those, and each charge's shape at the next. r²SCAN+rVV10 also tried HSE06's lowest. rev-vdW-DF2 relaxed only r²SCAN+rVV10's lowest, or failing that HSE06's. Each of these three functionals has its own lattice, which is held. Forces were brought under 0.025 eV/Å. The charges from −2 to +2 were tried. The screened hybrid is a single point on HSE06's structure. It is r²SCAN with a share of exact exchange that follows the sheet's calculated screening, from 7% at short range to 100% at long range. Spin–orbit coupling is only in the values that name it, which are single points with any moment along the normal. Each listed charge's lowest state in the main cell was tested by our DFT code's search for lower electronic states. A charged cell is corrected to a lone defect by our own form of the dielectric-slab correction (after Komsa and others, Phys. Rev. X 4, 031044), with r²SCAN+rVV10's static polarisabilities and the far atoms' potentials.", "lab_check_and_known_error": "This kind missed its lab check for levels, sites and ionisation energies, and passed it for the type of doping. The levels were measured by tunnelling in Mo and W dichalcogenides on substrates, while these sheets are free, and are themselves uncertain by 0.1 to 0.35 eV. With spin–orbit shifts added, HSE06's one-electron levels missed 21 measured depths by 0.30 eV on average (14% of the gap, against a mark of 10%), mostly by being shallower, and ordered 87% of clearly different pairs rightly. Its charge transition levels missed 12 by 0.29 eV (15%), the screened hybrid's by 0.27 (14%), and both ordered only 55% rightly. HSE06 had the measured type of doping in 24 of 26 cases, and the site, shape or spin in 10 of 14, some of them measured on thicker crystals, and two hosts' ionisation energies missed by 3% on average. Before doubtful measurements were set aside those were 25 of 29, 10 of 15 and, for three hosts, 6%. No formation energy was checked against a measurement. In r²SCAN+rVV10, and mostly in Mo and W dichalcogenides, a cell about twice as large moved formation energies and levels by 0.02 eV on average (under 1% of the mean energy or gap), though a shallow carrier's can move by 0.2. In that functional VASP repeated 49 formation energies to 0.02 eV on average (0.7% of their mean size), and 99 levels to under 0.01 eV (0.3% of the gap). In 59 cases from across this kind, a search with three times the starts found an HSE06 state that was over 0.1 eV lower (4% of a typical gap) at 10 of 195 charges, by up to 0.85 eV, though at none in a Mo or W dichalcogenide.", "definitions": "A defect counts as named while its guests stay near their sites and no other atom leaves its own by most of a bond. Other defects of the same atoms, such as swaps, weren't searched in full. Charge transition levels are thermodynamic, between the lowest shapes and spins found at each charge, and include the weakly screened energy of charging a sheet in vacuum. Of the band gaps, only the screened hybrid's and G₀W₀'s have that energy too, so a level just beyond another method's edge (a negative depth) can be inside a free sheet's gap. The screened hybrid's depths can be a few tenths of an eV too large, as its gap is mostly wider than G₀W₀'s and lacks spin–orbit coupling. A substrate or a dielectric would narrow the gap, and make donors and acceptors shallower. A carrier spreads over the cell if its mean weight on the outer half of the atoms is over 60% of that on all. A charge that is only such a carrier isn't counted, and a method that doesn't hold a charge has no value for its levels. A defect that is positive at mid-gap acts as a donor, and one that is negative as an acceptor, while a neutral one may still be a deep trap. There two charges are given where a level lies within 0.1 eV, and a neutral defect's spread carrier counts as given up. The screening length is 2π times the in-plane polarisability. One-electron levels are Kohn–Sham eigenvalues above that method's valence band, aligned by the far atoms with no charge correction. They're among the ten bands on either side of the last filled one, less those that spread over the cell. Without spin or spin–orbit coupling each holds two electrons. HSE06's solid reservoirs have r²SCAN+rVV10's cells, which are scaled to its own minimum unless they hold layers, chains or molecules. In a limit that is rich in one of the host's elements, the monolayer sets the other's, and no further compound is considered. A method in which the monolayer is unstable against its elements has no such limits. Heights count from the bent sheet, and nearest atoms are in Å from the defect's middle, with z along the normal. Moments are Hirshfeld's. A small v is a vacancy.", "notes": ["The functionals differ over magnetic metals, and HSE06 suits them least, so formation energies from metallic Co are less sure, though the levels don't rest on that. In HSE06, r²SCAN+rVV10 and rev-vdW-DF2 that metal has 2.0, 1.7 and 1.6 μB, and a cohesion of 3.2, 4.9 and 5.2 eV an atom.", "In r²SCAN+rVV10 neutral Co_P is metastable, since the same atoms are lower as another defect, which is described at the end. No barrier between them was calculated, and no other neutral value is of that form.", "Co_P(0) is counted, in r²SCAN+rVV10 and the runs that start from it, with a net spin of 0 μB.", "Co_P(0) ended with another shape in rev-vdW-DF2 than it started with.", "Co_P(-1) is counted, in r²SCAN+rVV10 and the runs that start from it, with a net spin of 1 μB.", "At the charge +2, r²SCAN+rVV10 didn't hold a further hole at the defect.", "At the charge +1, r²SCAN+rVV10 didn't hold a further hole at the defect.", "In HSE06 the level to the charge -2 lies well inside the conduction band, and isn't listed."], "host_values": {"lattice_constants_Å": {"HSE06": [3.284, 4.583], "r²SCAN+rVV10": [3.288, 4.587], "rev-vdW-DF2": [3.309, 4.541]}, "bonds_in_HSE06_Å": {"P–P": [2.2, 2.23]}, "band_gap_eV": {"HSE06": 1.6, "screened hybrid": 2.15, "r²SCAN+rVV10": 1.03, "rev-vdW-DF2": 0.78, "r²SCAN+rVV10 with spin–orbit coupling": 1.03, "G₀W₀ from r²SCAN, on HSE06's structure": 2.18}, "valence_band_from_the_vacuum_eV": {"HSE06": -5.46, "screened hybrid": -5.76, "r²SCAN+rVV10": -5.2, "rev-vdW-DF2": -5.16, "r²SCAN+rVV10 with spin–orbit coupling": -5.2}, "static_screening_length_in_r²SCAN+rVV10_Å": 32.4}, "formation_energy_when_neutral_eV": {"caution": "Some of these results are doubtful; see the notes after them.", "from hcp Co and black P": {"HSE06": 1.2, "r²SCAN+rVV10": 1.38, "rev-vdW-DF2": 1.03}, "with P from the monolayer itself": {"HSE06": 1.21, "r²SCAN+rVV10": 1.48, "rev-vdW-DF2": 1.13}, "notes_on_the_results": {"caution": ["At the charge 0, r²SCAN+rVV10 has another shape or spin than HSE06, and rev-vdW-DF2 starts from that. At the charge 0 the same atoms were 0.3 eV lower as another defect, in r²SCAN+rVV10, which isn't counted."]}}, "charge_with_the_Fermi_level_at_mid_gap": {"HSE06": "0 or -1", "screened hybrid": "0", "r²SCAN+rVV10": "0", "rev-vdW-DF2": "0"}, "charges_stable_within_the_gap": {"HSE06": [0, -1], "screened hybrid": [0, -1]}, "charge_transition_levels": [{"transition": "(0/-1)", "caution": "Some of these results are doubtful; see the notes after them.", "from_the_vacuum_eV": {"HSE06": -4.64, "screened hybrid": -4.54, "r²SCAN+rVV10": -4.27, "rev-vdW-DF2": -4.12, "r²SCAN+rVV10 with spin–orbit coupling": -4.27}, "above_the_valence_band_eV": {"HSE06": 0.82, "screened hybrid": 1.22, "r²SCAN+rVV10": 0.93, "rev-vdW-DF2": 1.03, "r²SCAN+rVV10 with spin–orbit coupling": 0.93}, "below_the_conduction_band_eV": {"HSE06": 0.78, "screened hybrid": 0.93, "r²SCAN+rVV10": 0.11, "rev-vdW-DF2": -0.25, "r²SCAN+rVV10 with spin–orbit coupling": 0.1}, "notes_on_the_results": {"caution": ["At the charge 0, r²SCAN+rVV10 has another shape or spin than HSE06, and rev-vdW-DF2 starts from that. At the charge -1, r²SCAN+rVV10 has another shape or spin than HSE06, and rev-vdW-DF2 starts from that. At the charge 0 the same atoms were 0.3 eV lower as another defect, in r²SCAN+rVV10, which isn't counted."]}}], "agreement_of_the_methods": "HSE06, r²SCAN+rVV10 and rev-vdW-DF2 agree on the sign of the formation energy from the elements, and span 0.35 eV, or 25% of the largest. HSE06, screened hybrid, r²SCAN+rVV10 and rev-vdW-DF2 agree on its charge at mid-gap, though a level lies close to there. From the vacuum, the 4 functionals' (0/-1) levels span 0.52 eV, or 33% of HSE06's gap.", "states": [{"charge": 0, "method": "HSE06", "net_spin_μB": 2, "structure": "One Co lies 0.14 Å inwards from a site of P, with 3 P at 2.24 (×2) and 2.27 Å. The sheet bends by 0.2 Å across the cell.", "largest_moments_μB": ["Co 2.26", "P -0.08"], "Bader_charges_e": ["Co +0.59"], "one_electron_levels_in_the_gap_eV": {"HSE06": ["0.57: up, empty, 90% on P, 10% on Co"], "r²SCAN+rVV10 with spin–orbit coupling": ["0.79 (×2): empty", "1.03 (×2): empty"]}, "nearest_atoms": ["Co 0.00 0.00 0.77", "P 1.75 1.38 0.97", "P -1.76 1.38 0.96", "P -0.01 -0.94 -1.29", "P 1.68 2.24 -1.08", "P -1.69 2.24 -1.09", "P 3.38 -0.03 0.89", "P -3.39 -0.04 0.88", "P 1.63 -3.05 0.92", "P -1.64 -3.05 0.92"], "next_states_found": [{"higher_by_eV": {"HSE06": 0.01}, "net_spin_μB": 2, "structure": "One Co lies 0.66 Å inwards and 0.13 Å sideways from a site of P, with 4 P at 2.27 and 2.29 (×3) Å. The sheet bends by 0.3 Å across the cell."}, {"higher_by_eV": {"HSE06": 0.19}, "net_spin_μB": 0, "structure": "One Co lies 0.06 Å inwards and 0.23 Å sideways from a site of P, with 3 P at 2.22 Å. The sheet bends by 0.3 Å across the cell. Its moments are opposed (a broken-symmetry state), so this isn't a true gap between multiplets."}]}, {"charge": -1, "method": "HSE06", "net_spin_μB": 3, "structure": "One Co lies 0.22 Å inwards from a site of P, with 3 P at 2.29 Å. The sheet bends by 0.3 Å across the cell.", "largest_moments_μB": ["Co 2.48", "P 0.09", "P 0.09", "P 0.06"], "Bader_charges_e": ["Co +0.66"], "one_electron_levels_in_the_gap_eV": {"HSE06": ["0.03: up, filled, 87% on P, 13% on Co", "0.37: up, filled, 92% on P, 8% on Co", "0.00: down, filled, 100% on P"], "r²SCAN+rVV10 with spin–orbit coupling": ["0.07: filled", "0.16: filled", "0.33: filled", "0.49: filled"]}, "charge_correction_eV": 0.61, "nearest_atoms": ["Co 0.00 0.00 0.66", "P -1.76 1.40 1.08", "P 1.76 1.40 1.08", "P 0.00 -0.97 -1.42", "P -1.67 2.27 -0.96", "P 1.67 2.27 -0.96", "P 3.35 -0.06 0.84", "P -3.35 -0.06 0.84"], "next_states_found": [{"higher_by_eV": {"HSE06": 0.36}, "net_spin_μB": 1, "structure": "One Co lies 0.08 Å sideways from a site of P, with 3 P at 2.19, 2.21 and 2.24 Å. The sheet bends by 0.3 Å across the cell."}, {"higher_by_eV": {"HSE06": 0.44}, "net_spin_μB": 1, "structure": "One P lies 0.75 Å inwards and 0.64 Å sideways from a site of P, with 3 P at 2.15, 2.17 and 2.21 Å and 1 Co at 2.18 Å. One Co lies 0.63 Å inwards and 0.17 Å sideways from a site of P, with 4 P at 2.18, 2.25 (×2) and 2.29 Å. Those two sites are 3.50 Å apart. The sheet bends by 0.3 Å across the cell."}]}], "lowest_neutral_shapes_of_the_search": [{"method": "r²SCAN+rVV10, roughly, in the small cell", "above_the_lowest_eV": 0.0, "net_spin_μB": 0, "structure": "One Co lies 0.14 Å inwards and 0.06 Å sideways from a site of P, with 3 P at 2.14 Å."}, {"method": "r²SCAN+rVV10, roughly, in the small cell", "above_the_lowest_eV": 0.16, "net_spin_μB": 2, "structure": "One P lies 0.72 Å inwards and 0.63 Å sideways from a site of P, with 3 P at 2.14, 2.16 and 2.24 Å and 1 Co at 2.27 Å. One Co lies 0.69 Å inwards and 0.26 Å sideways from a site of P, with 5 P at 2.19, 2.25 (×2), 2.27 and 2.73 Å. Those two sites are 3.52 Å apart. The sheet bends by 0.3 Å across the cell."}, {"method": "r²SCAN+rVV10, roughly, in the small cell", "above_the_lowest_eV": 0.26, "net_spin_μB": 2, "structure": "One Co lies 0.37 Å inwards and 0.16 Å sideways from a site of P, with 3 P at 2.19 and 2.21 (×2) Å."}, {"method": "r²SCAN+rVV10, roughly, in the small cell", "above_the_lowest_eV": 0.29, "net_spin_μB": 0, "structure": "One Co lies 1.37 Å inwards and 0.95 Å sideways from a site of P, with 5 P at 2.10, 2.17 (×2) and 2.30 (×2) Å."}], "the_same_neutral_atoms_as_another_defect": {"lower_by_eV": {"HSE06": -0.13, "r²SCAN+rVV10": 0.32}, "method": "HSE06", "net_spin_μB": 0, "structure": "One P lies 0.98 Å beyond the sheet's outer plane of atoms, in a hollow, with 2 P at 2.17 and 2.20 Å and 1 Co at 2.36 Å. One Co lies 0.53 Å inwards and 1.01 Å sideways from a site of P, with 5 P at 2.20, 2.27 (×3) and 2.36 Å. A site of P is empty, and around it P–P is 3.17 Å, against 3.50 Å in the perfect sheet. Those two sites are 2.20 Å apart, in one plane of atoms. The sheet bends by 0.7 Å across the cell."}, "run_times": ["r²SCAN+rVV10 single point in our DFT code (48 atoms): 12 s on 4 vCPUs (AMD EPYC).", "r²SCAN+rVV10 rough relaxations of the search, up to eight in turn, in our DFT code, 22 runs (48 atoms): 138 to 1,256 s each on 4 vCPUs (AMD EPYC 9755).", "relaxations with a learned potential, and not DFT (48 atoms): 7 s on one shared H100.", "r²SCAN+rVV10 single point in our DFT code, 5 runs (144 atoms): 41 to 261 s each on 16 vCPUs (AMD EPYC, AMD EPYC 9755).", "r²SCAN+rVV10 relaxation in our DFT code, 25 runs (144 atoms): 194 to 1,112 s each on 16 vCPUs (AMD EPYC 9755, Intel Xeon 6975P-C, Intel Xeon Platinum 8259CL).", "HSE06 single point in our DFT code (144 atoms): 13 s on one H200.", "HSE06 relaxation in our DFT code, 13 runs (144 atoms): 13 to 45 s each on one H100.", "r²SCAN+rVV10 search for a lower electronic state in our DFT code, in which at least one calculation stopped for want of memory, 2 runs (144 atoms): 312 to 429 s each on 16 vCPUs (AMD EPYC 9755).", "r²SCAN+rVV10 search for a lower electronic state in our DFT code, 2 runs (144 atoms): 28 to 31 s each on one H100.", "HSE06 search for a lower electronic state in our DFT code, 6 runs (144 atoms): 52 to 93 s each on one H100.", "screened hybrid single point in our DFT code (144 atoms): 36 s on one H200.", "screened hybrid single point with a search for a lower electronic state in our DFT code, 3 runs (144 atoms): 160 to 245 s each on one H100.", "rev-vdW-DF2 single point in our DFT code (144 atoms): 20 s on 16 vCPUs (AMD EPYC).", "rev-vdW-DF2 relaxation with a search for a lower electronic state in our DFT code, 3 runs (144 atoms): 140 to 456 s each on 16 vCPUs (AMD EPYC 9755).", "r²SCAN+rVV10 spin–orbit single point in our DFT code (144 atoms): 17 s on one H200.", "r²SCAN+rVV10 spin–orbit single point with a search for a lower electronic state in our DFT code, 3 runs (144 atoms): 20 to 61 s each on one H100.", "r²SCAN+rVV10 search for a lower electronic state in our DFT code, 3 runs (144 atoms): 456 to 845 s each on 16 vCPUs (AMD EPYC 9755, Intel Xeon 6975P-C)."]}